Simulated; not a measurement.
{"formula": "Ag2AlBS4", "space_group": "I-4", "property": "large polarons", "method": {"name": "r²SCAN, by Fröhlich's model and Feynman's solution of it, from the band masses, the Born charges and the vibrations at Γ", "program": "dft", "known_error": "In our tests on six simple semiconductors and halides, the electrons' coupling lay within 20% of the value that follows from measurements in five (listed by Devreese, arXiv:cond-mat/0004497) and was half of it in CuCl (whose measured phonon we took from memory), and holes, edges of d or f bands and compounds of Pb, Bi or Po weren't tested."}, "notes": ["Masses are in electron masses, at the polar phonons' energy from each band edge, and α is the Fröhlich coupling. The model leaves out short-range forces, which can trap a carrier whatever its α.", "Here k is in the reciprocal vectors of the cell that is given.", "The remaining notes are on the crystal's structure and ground state.", "r²SCAN puts Cu's and Ag's filled d levels too high, so such a compound's gap is typically 0.6 to 1.1 eV too narrow, and can close."], "structure": {"cell": {"a": 5.59, "c": 9.546}, "sites": [["Ag", "2a", 0, 0, 0], ["Ag", "2c", 0, 0.5, 0.25], ["Al", "2b", 0, 0, 0.5], ["B", "2d", 0, 0.5, 0.75], ["S", "8g", 0.1821, 0.2784, 0.6353]], "relaxed_in": "r²SCAN", "starting_structure": "a calculated one from the Alexandria database"}, "values": {"electron_frohlich_coupling": 0.449, "electron_polaron_binding_meV": 19, "electron_polaron_mass_m_e": 0.28, "hole_frohlich_coupling": 0.895, "hole_polaron_binding_meV": 39, "hole_polaron_mass_m_e": 1.2, "mean_longitudinal_polar_phonon_meV": 43}, "ground_state": {"method": "r²SCAN", "program": "dft", "energy_above_hull_meV_per_atom": 28, "magnetic_order": "none"}, "notes_on_the_results": {"notes": ["ε∞ is 6.06 and ε₀ is 8.47, and 1/ε∞ − 1/ε₀, as a mean over directions, is 0.0470. The longitudinal polar modes that screen most lie between 16 and 79 meV. One mean stands for them only roughly.", "Electrons, at Γ: the conductivity mass is 0.26, and α uses ⟨√m⟩² = 0.26. Summed over the polar modes, α is 0.45, and with a mean phonon of 43 meV the length √(ħ/2mω) is 18.7 Å. The polaron is bound by 19.3 meV, and its mass is 0.28.", "Holes, at a point near k = (0.58, 0.03, 0.01): the conductivity mass is 0.98, and α uses ⟨√m⟩² = 1.0. Summed over the polar modes, α is 0.89, and with a mean phonon of 43 meV the length √(ħ/2mω) is 9.4 Å. The polaron is bound by 38.8 meV, and its mass is 1.2."]}, "run_times": {"this_property": ["r²SCAN DFPT Γ-point phonons, permittivity and Born charges with their ground state (8 atoms, 5×5×5 k-mesh, 5×5×5 k-mesh for the density and further k-points of its own for the field's response): 19 s on 16 vCPUs (AMD EPYC).", "r²SCAN single point with band energies, 2 runs (8 atoms, 4×4×4 k-mesh): 4 s (bands at 1 k-point) and 6 s (bands at 49 k-points) on 4 vCPUs (AMD EPYC).", "r²SCAN single point with band energies (8 atoms, 4×4×4 k-mesh, bands at 393 k-points): 10 s on 16 vCPUs (AMD EPYC).", "Together these used 8.4 vCPU-minutes."]}}